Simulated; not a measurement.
{"formula": "KICl4", "space_group": "I4/mcm", "property": "orbital make-up of the electronic states", "method": {"name": "r²SCAN+rVV10, with Löwdin's projections of the states", "program": "our DFT code", "known_error": "In our tests on 61 crystals, our DFT code and VASP agreed within 0.05 eV on a centre and 1 point on a share nine times in ten, but another choice of orbitals often changes a share by 10 to 60% of itself, and typically moves a centre by 0.1 eV, or by 0.3 for an early metal's d and 0.7 for a metal's p."}, "notes": ["Our DFT code projects the states on free atoms' orbitals, made orthogonal by Löwdin's method, and our own script averages over energy, so counts and shares are approximate.", "A shell's centre is the mean energy of the middle 80% of its filled states, over all its element's atoms, and its marks are the means around their 10% and 90% points. Its count includes its share of the bonds, so a formally empty shell has one too.", "Energies are from the valence-band top, and states are counted down to −17 eV. A shell may have gaps between its marks, so its centre is a mean and needn't be a level. Weight in a distant band can pull a mark far out, and the centre too.", "The shares of the highest filled and the lowest empty state are means over any states that are degenerate with them. Those within 0.3 eV can differ, since a flatter band nearby can outweigh that state.", "The rest of the states lies in shells that aren't named, such as most elements' outer s, or in no orbital, as between the atoms. Most metals' empty p shells aren't projected on, so their neighbours' counts and shares take in part of that weight.", "These states are calculated without spin–orbit coupling, which would split I 5p.", "The remaining notes are on the crystal's structure and ground state.", "The gap of a halide in r²SCAN+rVV10 is typically 25 to 35% too narrow, by our tests.", "With spin–orbit coupling a gap in r²SCAN+rVV10 is usually too narrow, so it needn't be nearer the real one than the gap without."], "structure": {"cell": {"a": 7.444, "c": 13.288}, "sites": [["K", "4a", 0, 0, 0.25], ["I", "4d", 0, 0.5, 0], ["Cl", "16l", 0.1707, 0.6707, 0.133]], "relaxed_in": "r²SCAN+rVV10", "starting_structure": "a calculated one from the Alexandria database"}, "values": {"filled_shells": {"K 3p": {"electrons_per_atom": 6.0, "centre_eV": -11.44, "lower_mark_eV": -11.6, "upper_mark_eV": -11.3}, "I 5p": {"electrons_per_atom": 3.9, "centre_eV": null, "lower_mark_eV": null, "upper_mark_eV": 0.0}, "Cl 3p": {"electrons_per_atom": 5.5, "centre_eV": -1.61, "lower_mark_eV": -4.0, "upper_mark_eV": -0.6}}, "shares_within_0.3_eV_of_the_valence_band_top_percent": {"Cl 3p": 52, "I 5p": 47, "the rest": 1}, "shares_within_0.3_eV_of_the_conduction_band_bottom_percent": {"I 5p": 49, "Cl 3p": 42, "the rest": 9}, "shares_of_the_highest_filled_state_percent": {"Cl 3p": 53, "I 5p": 46, "the rest": 1}, "shares_of_the_lowest_empty_state_percent": {"I 5p": 49, "Cl 3p": 40, "the rest": 11}}, "ground_state": {"method": "r²SCAN+rVV10", "program": "our DFT code", "energy_above_hull_meV_per_atom": 0, "magnetic_order": "none"}, "notes_on_the_results": {"notes": ["Part of I 5p lies far down, among the s bands, which pull its lower mark down to −8.5 eV, and can pull its centre too, which comes out at −3.34 eV, so neither is given as a value.", "The highest energy at which K 3p holds most of the states is −11.13 eV, and the next band begins 5.95 eV above that.", "The remaining notes are on the crystal's structure and ground state.", "The crystal's relaxation began in space group Ibam with 12 atoms in the primitive cell, and ended within 0.03 Å of the higher symmetry of space group I4/mcm.", "An estimate puts this formula's other structure higher. It rests on a stored DFT result in our DFT code's r²SCAN, shifted by a fit to the scale of our DFT code's r²SCAN+rVV10. Only the shift depends on a structure that a learned potential relaxed."]}, "run_times": {"this_property": ["Our DFT code, r²SCAN+rVV10 single point with density of states (12 atoms, 4×4×4 k-mesh, 9×9×9 k-mesh for the density of states): 12 s on 16 vCPUs (AMD EPYC)."]}}